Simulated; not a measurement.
{"material": "amorphous Hf₅₄Si₂₄Al₁₁Ti₁₁ oxide", "nominal_atomic_percent": {"Al": 3.74, "Hf": 18.34, "O": 66.04, "Si": 8.15, "Ti": 3.74}, "how_its_cells_were_made": "The learned potential PET-MAD-S 1.6 cooled 6 melts of about 100 atoms (starting temperature 4000 to 4500 K) at 87 to 99 K/ps, with its pressure corrected to DFT's, to 45% of their starting temperature, and then to 300 K in a few ps. VASP, in r²SCAN+rVV10 without spin, then relaxed each glass's atoms and volume at 0 K. Springs kept the hot anions from pairing. So fast a quench leaves more disorder than a real glass has, and the composition may really crystallise or unmix.", "cell": "Number 3 of 6. One cell's values scatter about the glass's.", "atoms_in_the_cell": {"Al": 4, "Hf": 18, "O": 66, "Si": 8, "Ti": 4}, "structure": {"method": "A learned potential's quench, last relaxed in r²SCAN+rVV10 by our DFT code.", "cubic_cell_side_angstrom": 10.768, "positions_angstrom": {"Al": [[6.8, 1.11, 7.94], [9.97, 5.31, 9.26], [9.02, 9.73, 9.01], [3.94, 6.16, 4.19]], "Hf": [[7.08, 4.28, 0.17], [0.67, 1.64, 3.86], [7.75, 7.91, 0.38], [5.3, 1.78, 10.4], [4.91, 5.06, 6.82], [9.35, 2.09, 9.31], [8.25, 1.32, 1.87], [9.56, 4.27, 3.38], [10.72, 9.56, 1.31], [9.43, 7.39, 6.43], [0.31, 3.38, 6.62], [6.2, 4.25, 3.44], [3.43, 2.68, 4.39], [1.62, 0.45, 9.81], [1.8, 7.25, 10.44], [3.4, 1.45, 7.21], [3.8, 4.37, 1.15], [6.14, 0.59, 4.98]], "O": [[1.16, 5.04, 6.03], [9.49, 6.08, 7.79], [4.77, 6.02, 8.53], [0.16, 10.46, 3.19], [9.01, 4.02, 10.06], [0.55, 4.2, 8.6], [5.5, 2.4, 3.91], [1.81, 3.13, 3.27], [7.95, 4.36, 2.2], [7.47, 6.18, 10.44], [8.78, 10.11, 2.18], [9.35, 8.96, 10.6], [2.53, 7.33, 8.59], [6.68, 2.37, 1.18], [6.15, 10.72, 0.12], [10.32, 3.11, 4.84], [9.07, 3.34, 7.19], [2.66, 0.87, 3.56], [7.35, 8.88, 9.01], [0.81, 7.89, 1.99], [9.0, 8.57, 4.49], [0.07, 1.69, 7.75], [2.59, 2.36, 8.89], [5.1, 3.82, 10.35], [3.86, 2.31, 1.32], [3.92, 3.38, 6.41], [3.36, 6.4, 5.93], [4.24, 0.88, 5.54], [9.85, 2.32, 2.57], [6.72, 4.45, 7.16], [7.96, 0.86, 4.01], [5.05, 1.19, 8.37], [0.1, 6.44, 10.23], [6.12, 8.46, 1.51], [9.79, 9.14, 7.45], [7.81, 3.88, 4.77], [4.99, 8.5, 7.77], [1.32, 0.44, 1.15], [9.11, 1.04, 0.19], [7.41, 7.78, 6.62], [1.81, 2.11, 5.76], [0.69, 7.62, 5.96], [0.18, 5.32, 2.46], [8.41, 0.51, 8.34], [0.6, 2.28, 10.3], [4.23, 8.03, 10.27], [2.38, 4.46, 10.46], [7.1, 2.34, 9.36], [5.99, 9.7, 3.91], [5.49, 5.46, 4.93], [1.41, 9.18, 10.54], [10.61, 10.64, 9.2], [10.4, 0.3, 5.47], [2.57, 6.18, 1.43], [3.95, 4.5, 3.34], [6.91, 7.21, 3.63], [6.54, 10.32, 6.82], [2.04, 10.71, 7.73], [2.04, 6.45, 3.96], [6.96, 1.99, 6.39], [4.39, 7.58, 3.36], [3.62, 0.27, 10.49], [9.21, 6.14, 4.46], [8.86, 7.42, 1.99], [5.66, 5.07, 1.62], [3.98, 9.91, 1.98]], "Si": [[5.78, 8.3, 3.14], [4.14, 7.48, 8.71], [1.56, 3.41, 9.61], [6.59, 8.81, 7.53], [7.7, 3.47, 6.36], [1.32, 6.43, 2.48], [1.73, 6.47, 5.64], [8.51, 7.3, 3.55]], "Ti": [[4.79, 9.58, 0.41], [3.02, 0.67, 1.81], [0.19, 10.69, 7.21], [9.29, 10.31, 4.06]]}}, "density": {"method": "The volume that VASP's r²SCAN+rVV10 gave after the learned potential's quench.", "known_error": "It was 4% from the measured density (root mean square) in 45 oxide glasses and dense films.", "g_per_cm3": 6.37}, "thermal_conductivity": {"method": "Calculated by the harmonic theory of Allen and Feldman, in r²SCAN+rVV10 without spin, by our plane-wave PAW DFT code. That relaxed the cell's atoms again at its volume, to 0.003 eV/Å, and found its force constants by perturbation theory, at 500 eV and Γ. They were interpolated to 4×4×4 wavevectors, with the long-ranged forces of the Born charges. A mode's diffusivity sums its couplings to the others by the heat flux, and we gave that sum's delta function a Gaussian's standard deviation of 1.3 meV, which is four spacings of the lower half of the modes. The modes have Bose–Einstein statistics, and the structure is frozen at every temperature. Anharmonicity, the long free paths of sound waves, any electrons' heat and a film's interfaces are left out.", "known_error": "It usually reads low, and it failed its check on films. For about 55 bulk oxide glasses at room temperature, it gave a median 0.8 of the measured value, and 0.65 to 1.1 for eight in ten. About a quarter of those were measured as diffusivities, which we multiplied by our own heat capacities. For 19 oxide and nitride films the median was 0.8 too, but that range was 0.5 to 1.6, and it predicted the changes between one laboratory's films no better than assuming none. In–Zn and In–Ga–Zn oxides read 0.45 to 0.75, and no oxide of Hf or Zr could be checked. Other temperatures are nearly unchecked, and the cold values can be much lower still, as Si₃N₄'s was at 100 K.", "at_300_k_w_per_m_k": 0.714, "along_x_y_and_z_at_300_k_w_per_m_k": [0.76, 0.68, 0.702], "by_temperature_w_per_m_k": {"100 K": 0.346, "150 K": 0.477, "200 K": 0.58, "250 K": 0.657, "300 K": 0.714, "400 K": 0.789, "500 K": 0.833, "600 K": 0.861}}, "dielectric_response": {"method": "Perturbation theory in r²SCAN+rVV10 by our DFT code, on a shifted 2×2×2 mesh, with the ions' part from the harmonic modes at Γ. One soft mode can dominate that part in a cell.", "known_error": "These weren't themselves checked against measurements. In 356 oxide cells both constants were a median 2% above those of a method in VASP, whose static constant erred by about 25% against measured oxides. That one was 1.6 to 1.8 times too high for five of nine films with much La or Zr, and only 0.4 to 0.6 of the four highest measured constants, those of Nb₂O₅, SrTa₂O₆, LaLuO₃ and a bismuth borate.", "electronic_dielectric_constant": 3.69, "static_dielectric_constant": 12.7, "mean_born_charges_e": {"Al": 3.02, "Hf": 4.8, "O": -2.19, "Si": 3.56, "Ti": 4.38}}, "run_times": ["r²SCAN+rVV10 relaxation, perturbation theory with a field and Allen–Feldman sums in our DFT code (100 atoms): 740 s on 16 vCPUs (AMD EPYC)."]}